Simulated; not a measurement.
{"series": "H at the N vacancy of amorphous Si₃N₄ in a stack of Si₃N₄ on Si(001), by its depth at interface 1, Si(001) under Si₃N₄", "what_changes": "its depth, and with it the local bonds and strain, which differ from site to site", "about": "These values are gathered from the members' own records, and the series may have further members that aren't given here. A pair of members is compared in the methods that have both. The methods disagree on it if two put it in opposite orders, each by more than any stated margin, and it's otherwise too close to tell if one is within that margin. Signs are counted likewise. A percentage is null where the mean size is within the margin. Agreement between methods doesn't show that they're right.", "quantities": [{"quantity": "the binding energy against the free atoms or radicals, in eV, with the Fermi level at mid-gap in Si", "methods_and_checks": ["Plane-wave PAW DFT, with waves that fade out about a cutoff of 510 eV and end at 561, the one k-point (¼, ¼, ¼) and 0.01 eV of Gaussian smearing. The meta-GGA r²SCAN and the screened hybrid HSE06 each relaxed all the atoms, at a fixed lattice. The learned potential PET-MAD proposed the forms. Each defect is in its lowest held charge, and a group such as OH is whole unless a note says otherwise. A layer's band edges are calculated apart, in the same functional on a k-mesh, and lined up by the potential at its inner atoms. They are the bulk material's, and lack a thin layer's confinement, though a monolayer's are those of the lone sheet. A crystal's have r²SCAN's shift from spin–orbit coupling, which nothing else has, and a glass's lie in the tails of its bands. Against 10 measured activation energies of H₂'s reaction with dangling bonds and of the H's loss, with zero-point terms, HSE06 was 0.35 eV off on average (16% of their size). That missed our marks, but beat predicting no change between like cases. The others' mean misses were: HISS 0.36 eV (17%), r²SCAN 0.39 eV (18%). At the Si and Ge of a channel, its barriers counted from H₂ in the gas were on average 0.33 eV too low (21%), and its energies to free an H atom 0.48 eV too high (18%). Some of the measured barriers count from H₂ dissolved in the oxide, which could move that first error by 0.1 eV (6%) either way. Those are all in Si, SiGe, SiC or SiO₂, and no other material's, passivant's or step's energy was checked. r²SCAN's anharmonic X–H stretches were on average 2.6% from 12 measured ones, some of them on free surfaces. That failed our check, as it did no better between like cases than predicting no change. Against 10 measured levels of dangling bonds at Si and SiC under SiO₂, HSE06 was 0.58 eV off on average (28% of the gap). That failed our check, as it did no better between like cases than predicting no change. On Si its +1/0 levels were on average 0.31 eV too low (28%), and its 0/−1 levels 0.13 eV too high (12%). On SiC those of a C adatom over a second-layer C, which may not be the measured centre, were 2.01 eV too high (62%). Against 46 measured levels of main-group defects in bulk crystals, placed in the middle of such stacks' channels, HSE06 gave a value for 43, and was 0.13 eV off on average (7% of the gap). That missed our marks, but beat predicting no change between like cases. Against 24 measured levels of transition metals placed likewise, HSE06 was 0.18 eV off on average (13% of the gap). That passed our check. Against 9 measured levels in insulators, which are less surely assigned, HSE06 gave a value for 7, and was 0.54 eV off on average (8% of the insulator's calculated gap), mostly too low. That missed our marks, but beat predicting no change between like cases. Against 36 measured valence offsets at insulators, HSE06 was 0.73 eV off on average (36% of their size), mostly too low. That missed our marks, but beat predicting no change between like cases. HSE06's isotropic hyperfine couplings were a median of 22% from 9 measured ones. That missed our marks, but beat predicting no change between like cases. For Si₃N₄ on Si(001), the HSE06 barrier for holes from Si into amorphous Si₃N₄, as a mean over its interfaces, is 0.43 eV (23%) under the median of 5 laboratories' measurements. For Si₃N₄ on Si(001), the HSE06 barrier for electrons from the valence edge of Si into amorphous Si₃N₄, as a mean over its interfaces, is 0.20 eV (6%) under one laboratory's measurement. At the nitride's K centre (a dangling bond on Si with three N behind it), HSE06 had the neutral's spin on that Si, as measured, at 6 of 6 sites, and the measured negative U at 2 of 6 sites (with no value at 1). The mean of its two levels was 1.22 eV too low (27% of the gap). This is no independent check. "], "members": [{"member": "at a depth of -0.1 Å (N219, which was bonded to three Si)", "note": "With the passivant: In HSE06 these atoms have left their sites in the clean stack, by up to 1.5 Å: in charge +1, 0 and −1, H254. The energies and levels of such a charge include that rearrangement.", "HSE06": 3.43, "HISS": 3.5, "r²SCAN": 3.48}, {"member": "at a depth of 0.3 Å (N211, which was bonded to three Si)", "note": "At mid-gap HSE06 has the charge +1 when bare, and +2 with the passivant. In HSE06's charge +2 the passivant has left the vacancy's neighbours, and bonds only to N245. The vacancy has itself moved or spread, so that charge's energies and levels include a rearrangement. In HSE06's charge +1 and 0 the passivated vacancy has moved or spread, by the test that the bare one has. Such a charge's energies and levels include that rearrangement. This site's other passivants may count from the higher form, so their energies needn't compare with these. Bare: In HSE06's charge +1 the form given has rebonded, so that the defect left the site at which it was made, or spread into the glass. A level to a charge that stayed includes that rearrangement, which needn't be undone when the carrier returns. Bare: In HSE06's charge 0 and −1 one of the stack's own H atoms has left its bond (Si121–H122), which makes another defect. Its energy and levels include that reaction. With the passivant: In HSE06 these atoms have left their sites in the clean stack, by up to 2.6 Å: in charge +2, N218; in charge +1 and 0, H254 and N218. The energies and levels of such a charge include that rearrangement.", "HSE06": 1.83, "HISS": 1.85, "r²SCAN": 1.75}, {"member": "at a depth of 2.1 Å (N224, which was bonded to three Si)", "note": "Bare: In HSE06's charge +1, 0 and −1 the atoms that have moved or rebonded reach nearly or right across the cell, so that form may need its own periodic images. In HSE06's charge +2 the passivant has left the vacancy's neighbours, and bonds only to N206. That charge's energies and levels are those of the open vacancy with the passivant beside it. In HSE06's charge +1 the passivant has left the vacancy's neighbours, and bonds only to N206. That charge's energies and levels are those of the open vacancy with the passivant beside it. This site's other passivants may count from the higher form, so their energies needn't compare with these. Bare: In HSE06's charge +1, 0 and −1 the stack has rebonded well beyond the defect, and an atom over 5 Å away has moved by over 1 Å. Its energy and levels include that rearrangement. Bare: In HSE06's charge +1, 0 and −1 one of the stack's own H atoms has left its bond (N141–H142), which makes another defect. Its energy and levels include that reaction. With the passivant: In HSE06's charge +2, +1, 0, −1 and −2 the stack has rebonded well beyond the defect, and an atom over 5 Å away has moved by over 1 Å. Its energy and levels include that rearrangement. With the passivant: In HSE06's charge +2, +1, 0, −1 and −2 one of the stack's own H atoms has left its bond (N141–H142 and N143–H144), which makes another defect. Its energy and levels include that reaction.", "HSE06": 3.89, "HISS": 3.99, "r²SCAN": 3.91}, {"member": "at a depth of 3.7 Å (N206, which was bonded to three Si)", "note": "At mid-gap HSE06 has the charge +1 when bare, and 0 with the passivant. In HSE06's charge +2 the passivant has left the vacancy's neighbours, and bonds only to N224. That charge's energies and levels are those of the open vacancy with the passivant beside it. In HSE06's charge +1 the passivant has left the vacancy's neighbours, and bonds only to N224. That charge's energies and levels are those of the open vacancy with the passivant beside it. In HSE06's charge 0 the passivant has left the vacancy's neighbours, and bonds only to N242. That charge's energies and levels are those of the open vacancy with the passivant beside it.", "HSE06": 3.24, "HISS": 3.28, "r²SCAN": 3.23}], "agreement": {"margin": 0.05, "all methods": {"on_each_member's_sign": {"agree": 4, "disagree": 0}, "on_each_pair's_order": {"agree": 6, "disagree": 0}}, "HISS against HSE06": {"on_each_member's_sign": {"agree": 4, "disagree": 0}, "on_each_pair's_order": {"agree": 6, "disagree": 0}, "mean_difference": 0.0575, "mean_absolute_difference_as_percent_of_the_mean_size": 1.9, "mean_absolute_difference_in_changes_between_members_as_percent_of_their_mean_size": 4.2}, "r²SCAN against HSE06": {"on_each_member's_sign": {"agree": 4, "disagree": 0}, "on_each_pair's_order": {"agree": 6, "disagree": 0}, "mean_difference": -0.005, "mean_absolute_difference_as_percent_of_the_mean_size": 1.3, "mean_absolute_difference_in_changes_between_members_as_percent_of_their_mean_size": 6.6}}}, {"quantity": "the energy that passivation takes up, in eV, with atoms exchanged with their elements and the Fermi level at mid-gap in Si", "methods_and_checks": ["Plane-wave PAW DFT, with waves that fade out about a cutoff of 510 eV and end at 561, the one k-point (¼, ¼, ¼) and 0.01 eV of Gaussian smearing. The meta-GGA r²SCAN and the screened hybrid HSE06 each relaxed all the atoms, at a fixed lattice. The learned potential PET-MAD proposed the forms. Each defect is in its lowest held charge, and a group such as OH is whole unless a note says otherwise. A layer's band edges are calculated apart, in the same functional on a k-mesh, and lined up by the potential at its inner atoms. They are the bulk material's, and lack a thin layer's confinement, though a monolayer's are those of the lone sheet. A crystal's have r²SCAN's shift from spin–orbit coupling, which nothing else has, and a glass's lie in the tails of its bands. Against 10 measured activation energies of H₂'s reaction with dangling bonds and of the H's loss, with zero-point terms, HSE06 was 0.35 eV off on average (16% of their size). That missed our marks, but beat predicting no change between like cases. The others' mean misses were: HISS 0.36 eV (17%), r²SCAN 0.39 eV (18%). At the Si and Ge of a channel, its barriers counted from H₂ in the gas were on average 0.33 eV too low (21%), and its energies to free an H atom 0.48 eV too high (18%). Some of the measured barriers count from H₂ dissolved in the oxide, which could move that first error by 0.1 eV (6%) either way. Those are all in Si, SiGe, SiC or SiO₂, and no other material's, passivant's or step's energy was checked. r²SCAN's anharmonic X–H stretches were on average 2.6% from 12 measured ones, some of them on free surfaces. That failed our check, as it did no better between like cases than predicting no change. Against 10 measured levels of dangling bonds at Si and SiC under SiO₂, HSE06 was 0.58 eV off on average (28% of the gap). That failed our check, as it did no better between like cases than predicting no change. On Si its +1/0 levels were on average 0.31 eV too low (28%), and its 0/−1 levels 0.13 eV too high (12%). On SiC those of a C adatom over a second-layer C, which may not be the measured centre, were 2.01 eV too high (62%). Against 46 measured levels of main-group defects in bulk crystals, placed in the middle of such stacks' channels, HSE06 gave a value for 43, and was 0.13 eV off on average (7% of the gap). That missed our marks, but beat predicting no change between like cases. Against 24 measured levels of transition metals placed likewise, HSE06 was 0.18 eV off on average (13% of the gap). That passed our check. Against 9 measured levels in insulators, which are less surely assigned, HSE06 gave a value for 7, and was 0.54 eV off on average (8% of the insulator's calculated gap), mostly too low. That missed our marks, but beat predicting no change between like cases. Against 36 measured valence offsets at insulators, HSE06 was 0.73 eV off on average (36% of their size), mostly too low. That missed our marks, but beat predicting no change between like cases. HSE06's isotropic hyperfine couplings were a median of 22% from 9 measured ones. That missed our marks, but beat predicting no change between like cases. For Si₃N₄ on Si(001), the HSE06 barrier for holes from Si into amorphous Si₃N₄, as a mean over its interfaces, is 0.43 eV (23%) under the median of 5 laboratories' measurements. For Si₃N₄ on Si(001), the HSE06 barrier for electrons from the valence edge of Si into amorphous Si₃N₄, as a mean over its interfaces, is 0.20 eV (6%) under one laboratory's measurement. At the nitride's K centre (a dangling bond on Si with three N behind it), HSE06 had the neutral's spin on that Si, as measured, at 6 of 6 sites, and the measured negative U at 2 of 6 sites (with no value at 1). The mean of its two levels was 1.22 eV too low (27% of the gap). This is no independent check. "], "members": [{"member": "at a depth of -0.1 Å (N219, which was bonded to three Si)", "note": "With the passivant: In HSE06 these atoms have left their sites in the clean stack, by up to 1.5 Å: in charge +1, 0 and −1, H254. The energies and levels of such a charge include that rearrangement.", "HSE06": -1.17, "HISS": -1.24, "r²SCAN": -1.15}, {"member": "at a depth of 0.3 Å (N211, which was bonded to three Si)", "note": "At mid-gap HSE06 has the charge +1 when bare, and +2 with the passivant. In HSE06's charge +2 the passivant has left the vacancy's neighbours, and bonds only to N245. The vacancy has itself moved or spread, so that charge's energies and levels include a rearrangement. In HSE06's charge +1 and 0 the passivated vacancy has moved or spread, by the test that the bare one has. Such a charge's energies and levels include that rearrangement. This site's other passivants may count from the higher form, so their energies needn't compare with these. Bare: In HSE06's charge +1 the form given has rebonded, so that the defect left the site at which it was made, or spread into the glass. A level to a charge that stayed includes that rearrangement, which needn't be undone when the carrier returns. Bare: In HSE06's charge 0 and −1 one of the stack's own H atoms has left its bond (Si121–H122), which makes another defect. Its energy and levels include that reaction. With the passivant: In HSE06 these atoms have left their sites in the clean stack, by up to 2.6 Å: in charge +2, N218; in charge +1 and 0, H254 and N218. The energies and levels of such a charge include that rearrangement.", "HSE06": 0.44, "HISS": 0.41, "r²SCAN": 0.58}, {"member": "at a depth of 2.1 Å (N224, which was bonded to three Si)", "note": "Bare: In HSE06's charge +1, 0 and −1 the atoms that have moved or rebonded reach nearly or right across the cell, so that form may need its own periodic images. In HSE06's charge +2 the passivant has left the vacancy's neighbours, and bonds only to N206. That charge's energies and levels are those of the open vacancy with the passivant beside it. In HSE06's charge +1 the passivant has left the vacancy's neighbours, and bonds only to N206. That charge's energies and levels are those of the open vacancy with the passivant beside it. This site's other passivants may count from the higher form, so their energies needn't compare with these. Bare: In HSE06's charge +1, 0 and −1 the stack has rebonded well beyond the defect, and an atom over 5 Å away has moved by over 1 Å. Its energy and levels include that rearrangement. Bare: In HSE06's charge +1, 0 and −1 one of the stack's own H atoms has left its bond (N141–H142), which makes another defect. Its energy and levels include that reaction. With the passivant: In HSE06's charge +2, +1, 0, −1 and −2 the stack has rebonded well beyond the defect, and an atom over 5 Å away has moved by over 1 Å. Its energy and levels include that rearrangement. With the passivant: In HSE06's charge +2, +1, 0, −1 and −2 one of the stack's own H atoms has left its bond (N141–H142 and N143–H144), which makes another defect. Its energy and levels include that reaction.", "HSE06": -1.62, "HISS": -1.72, "r²SCAN": -1.57}, {"member": "at a depth of 3.7 Å (N206, which was bonded to three Si)", "note": "At mid-gap HSE06 has the charge +1 when bare, and 0 with the passivant. In HSE06's charge +2 the passivant has left the vacancy's neighbours, and bonds only to N224. That charge's energies and levels are those of the open vacancy with the passivant beside it. In HSE06's charge +1 the passivant has left the vacancy's neighbours, and bonds only to N224. That charge's energies and levels are those of the open vacancy with the passivant beside it. In HSE06's charge 0 the passivant has left the vacancy's neighbours, and bonds only to N242. That charge's energies and levels are those of the open vacancy with the passivant beside it.", "HSE06": -0.98, "HISS": -1.02, "r²SCAN": -0.9}], "agreement": {"margin": 0.05, "all methods": {"on_each_member's_sign": {"agree": 4, "disagree": 0}, "on_each_pair's_order": {"agree": 6, "disagree": 0}}, "HISS against HSE06": {"on_each_member's_sign": {"agree": 4, "disagree": 0}, "on_each_pair's_order": {"agree": 6, "disagree": 0}, "mean_difference": -0.06, "mean_absolute_difference_as_percent_of_the_mean_size": 5.7, "mean_absolute_difference_in_changes_between_members_as_percent_of_their_mean_size": 3.8}, "r²SCAN against HSE06": {"on_each_member's_sign": {"agree": 4, "disagree": 0}, "on_each_pair's_order": {"agree": 6, "disagree": 0}, "mean_difference": 0.0725, "mean_absolute_difference_as_percent_of_the_mean_size": 6.9, "mean_absolute_difference_in_changes_between_members_as_percent_of_their_mean_size": 6.1}}}, {"quantity": "the level +2/+1 with the passivant, in eV over the valence edge of Si", "methods_and_checks": ["Plane-wave PAW DFT, with waves that fade out about a cutoff of 510 eV and end at 561, the one k-point (¼, ¼, ¼) and 0.01 eV of Gaussian smearing. The meta-GGA r²SCAN and the screened hybrid HSE06 each relaxed all the atoms, at a fixed lattice. The learned potential PET-MAD proposed the forms. Each defect is in its lowest held charge, and a group such as OH is whole unless a note says otherwise. A layer's band edges are calculated apart, in the same functional on a k-mesh, and lined up by the potential at its inner atoms. They are the bulk material's, and lack a thin layer's confinement, though a monolayer's are those of the lone sheet. A crystal's have r²SCAN's shift from spin–orbit coupling, which nothing else has, and a glass's lie in the tails of its bands. Against 10 measured activation energies of H₂'s reaction with dangling bonds and of the H's loss, with zero-point terms, HSE06 was 0.35 eV off on average (16% of their size). That missed our marks, but beat predicting no change between like cases. The others' mean misses were: HISS 0.36 eV (17%), r²SCAN 0.39 eV (18%). At the Si and Ge of a channel, its barriers counted from H₂ in the gas were on average 0.33 eV too low (21%), and its energies to free an H atom 0.48 eV too high (18%). Some of the measured barriers count from H₂ dissolved in the oxide, which could move that first error by 0.1 eV (6%) either way. Those are all in Si, SiGe, SiC or SiO₂, and no other material's, passivant's or step's energy was checked. r²SCAN's anharmonic X–H stretches were on average 2.6% from 12 measured ones, some of them on free surfaces. That failed our check, as it did no better between like cases than predicting no change. Against 10 measured levels of dangling bonds at Si and SiC under SiO₂, HSE06 was 0.58 eV off on average (28% of the gap). That failed our check, as it did no better between like cases than predicting no change. On Si its +1/0 levels were on average 0.31 eV too low (28%), and its 0/−1 levels 0.13 eV too high (12%). On SiC those of a C adatom over a second-layer C, which may not be the measured centre, were 2.01 eV too high (62%). Against 46 measured levels of main-group defects in bulk crystals, placed in the middle of such stacks' channels, HSE06 gave a value for 43, and was 0.13 eV off on average (7% of the gap). That missed our marks, but beat predicting no change between like cases. Against 24 measured levels of transition metals placed likewise, HSE06 was 0.18 eV off on average (13% of the gap). That passed our check. Against 9 measured levels in insulators, which are less surely assigned, HSE06 gave a value for 7, and was 0.54 eV off on average (8% of the insulator's calculated gap), mostly too low. That missed our marks, but beat predicting no change between like cases. Against 36 measured valence offsets at insulators, HSE06 was 0.73 eV off on average (36% of their size), mostly too low. That missed our marks, but beat predicting no change between like cases. HSE06's isotropic hyperfine couplings were a median of 22% from 9 measured ones. That missed our marks, but beat predicting no change between like cases. For Si₃N₄ on Si(001), the HSE06 barrier for holes from Si into amorphous Si₃N₄, as a mean over its interfaces, is 0.43 eV (23%) under the median of 5 laboratories' measurements. For Si₃N₄ on Si(001), the HSE06 barrier for electrons from the valence edge of Si into amorphous Si₃N₄, as a mean over its interfaces, is 0.20 eV (6%) under one laboratory's measurement. At the nitride's K centre (a dangling bond on Si with three N behind it), HSE06 had the neutral's spin on that Si, as measured, at 6 of 6 sites, and the measured negative U at 2 of 6 sites (with no value at 1). The mean of its two levels was 1.22 eV too low (27% of the gap). This is no independent check. "], "members": [{"member": "at a depth of -0.1 Å (N219, which was bonded to three Si)", "note": "In HSE06 these two charges are never the lowest together. With the passivant: In HSE06 these atoms have left their sites in the clean stack, by up to 1.5 Å: in charge +1, 0 and −1, H254. The energies and levels of such a charge include that rearrangement.", "HSE06": -0.11, "HISS": 0.04, "TASK": -0.43, "r²SCAN": -0.3}, {"member": "at a depth of 0.3 Å (N211, which was bonded to three Si)", "note": "In HSE06 these two charges are never the lowest together. In HSE06's charge +2 the passivant has left the vacancy's neighbours, and bonds only to N245. The vacancy has itself moved or spread, so that charge's energies and levels include a rearrangement. In HSE06's charge +1 and 0 the passivated vacancy has moved or spread, by the test that the bare one has. Such a charge's energies and levels include that rearrangement. This site's other passivants may count from the higher form, so their energies needn't compare with these. Bare: In HSE06's charge +1 the form given has rebonded, so that the defect left the site at which it was made, or spread into the glass. A level to a charge that stayed includes that rearrangement, which needn't be undone when the carrier returns. Bare: In HSE06's charge 0 and −1 one of the stack's own H atoms has left its bond (Si121–H122), which makes another defect. Its energy and levels include that reaction. With the passivant: In HSE06 these atoms have left their sites in the clean stack, by up to 2.6 Å: in charge +2, N218; in charge +1 and 0, H254 and N218. The energies and levels of such a charge include that rearrangement.", "HSE06": 1.06, "HISS": 1.18, "TASK": 0.53, "r²SCAN": 0.66}, {"member": "at a depth of 2.1 Å (N224, which was bonded to three Si)", "note": "In HSE06 these two charges are never the lowest together. In HSE06's charge +2 the passivant has left the vacancy's neighbours, and bonds only to N206. That charge's energies and levels are those of the open vacancy with the passivant beside it. In HSE06's charge +1 the passivant has left the vacancy's neighbours, and bonds only to N206. That charge's energies and levels are those of the open vacancy with the passivant beside it. This site's other passivants may count from the higher form, so their energies needn't compare with these. Bare: In HSE06's charge +1, 0 and −1 the stack has rebonded well beyond the defect, and an atom over 5 Å away has moved by over 1 Å. Its energy and levels include that rearrangement. Bare: In HSE06's charge +1, 0 and −1 one of the stack's own H atoms has left its bond (N141–H142), which makes another defect. Its energy and levels include that reaction. With the passivant: In HSE06's charge +2, +1, 0, −1 and −2 the stack has rebonded well beyond the defect, and an atom over 5 Å away has moved by over 1 Å. Its energy and levels include that rearrangement. With the passivant: In HSE06's charge +2, +1, 0, −1 and −2 one of the stack's own H atoms has left its bond (N141–H142 and N143–H144), which makes another defect. Its energy and levels include that reaction.", "HSE06": 0.13, "HISS": 0.3, "TASK": -0.25, "r²SCAN": -0.22}, {"member": "at a depth of 3.7 Å (N206, which was bonded to three Si)", "note": "In HSE06 these two charges are never the lowest together. In HSE06's charge +2 the passivant has left the vacancy's neighbours, and bonds only to N224. That charge's energies and levels are those of the open vacancy with the passivant beside it. In HSE06's charge +1 the passivant has left the vacancy's neighbours, and bonds only to N224. That charge's energies and levels are those of the open vacancy with the passivant beside it. In HSE06's charge 0 the passivant has left the vacancy's neighbours, and bonds only to N242. That charge's energies and levels are those of the open vacancy with the passivant beside it.", "HSE06": 0.23, "HISS": 0.41, "TASK": -0.12, "r²SCAN": -0.2}], "agreement": {"margin": 0.05, "HISS against HSE06": {"on_each_member's_sign": {"agree": 3, "disagree": 0, "too_close_to_tell": 1}, "on_each_pair's_order": {"agree": 6, "disagree": 0}, "mean_difference": 0.155, "mean_absolute_difference_as_percent_of_the_mean_size": 40.5, "mean_absolute_difference_in_changes_between_members_as_percent_of_their_mean_size": 5.5}, "TASK against HSE06": {"on_each_member's_sign": {"agree": 2, "disagree": 2}, "on_each_pair's_order": {"agree": 6, "disagree": 0}, "mean_difference": -0.395, "mean_absolute_difference_as_percent_of_the_mean_size": 103.3, "mean_absolute_difference_in_changes_between_members_as_percent_of_their_mean_size": 18.3}, "r²SCAN against HSE06": {"on_each_member's_sign": {"agree": 2, "disagree": 2}, "on_each_pair's_order": {"agree": 5, "disagree": 0, "too_close_to_tell": 1}, "mean_difference": -0.343, "mean_absolute_difference_as_percent_of_the_mean_size": 89.5, "mean_absolute_difference_in_changes_between_members_as_percent_of_their_mean_size": 21.3}}}, {"quantity": "the level +2/0 with the passivant, in eV over the valence edge of Si", "methods_and_checks": ["Plane-wave PAW DFT, with waves that fade out about a cutoff of 510 eV and end at 561, the one k-point (¼, ¼, ¼) and 0.01 eV of Gaussian smearing. The meta-GGA r²SCAN and the screened hybrid HSE06 each relaxed all the atoms, at a fixed lattice. The learned potential PET-MAD proposed the forms. Each defect is in its lowest held charge, and a group such as OH is whole unless a note says otherwise. A layer's band edges are calculated apart, in the same functional on a k-mesh, and lined up by the potential at its inner atoms. They are the bulk material's, and lack a thin layer's confinement, though a monolayer's are those of the lone sheet. A crystal's have r²SCAN's shift from spin–orbit coupling, which nothing else has, and a glass's lie in the tails of its bands. Against 10 measured activation energies of H₂'s reaction with dangling bonds and of the H's loss, with zero-point terms, HSE06 was 0.35 eV off on average (16% of their size). That missed our marks, but beat predicting no change between like cases. The others' mean misses were: HISS 0.36 eV (17%), r²SCAN 0.39 eV (18%). At the Si and Ge of a channel, its barriers counted from H₂ in the gas were on average 0.33 eV too low (21%), and its energies to free an H atom 0.48 eV too high (18%). Some of the measured barriers count from H₂ dissolved in the oxide, which could move that first error by 0.1 eV (6%) either way. Those are all in Si, SiGe, SiC or SiO₂, and no other material's, passivant's or step's energy was checked. r²SCAN's anharmonic X–H stretches were on average 2.6% from 12 measured ones, some of them on free surfaces. That failed our check, as it did no better between like cases than predicting no change. Against 10 measured levels of dangling bonds at Si and SiC under SiO₂, HSE06 was 0.58 eV off on average (28% of the gap). That failed our check, as it did no better between like cases than predicting no change. On Si its +1/0 levels were on average 0.31 eV too low (28%), and its 0/−1 levels 0.13 eV too high (12%). On SiC those of a C adatom over a second-layer C, which may not be the measured centre, were 2.01 eV too high (62%). Against 46 measured levels of main-group defects in bulk crystals, placed in the middle of such stacks' channels, HSE06 gave a value for 43, and was 0.13 eV off on average (7% of the gap). That missed our marks, but beat predicting no change between like cases. Against 24 measured levels of transition metals placed likewise, HSE06 was 0.18 eV off on average (13% of the gap). That passed our check. Against 9 measured levels in insulators, which are less surely assigned, HSE06 gave a value for 7, and was 0.54 eV off on average (8% of the insulator's calculated gap), mostly too low. That missed our marks, but beat predicting no change between like cases. Against 36 measured valence offsets at insulators, HSE06 was 0.73 eV off on average (36% of their size), mostly too low. That missed our marks, but beat predicting no change between like cases. HSE06's isotropic hyperfine couplings were a median of 22% from 9 measured ones. That missed our marks, but beat predicting no change between like cases. For Si₃N₄ on Si(001), the HSE06 barrier for holes from Si into amorphous Si₃N₄, as a mean over its interfaces, is 0.43 eV (23%) under the median of 5 laboratories' measurements. For Si₃N₄ on Si(001), the HSE06 barrier for electrons from the valence edge of Si into amorphous Si₃N₄, as a mean over its interfaces, is 0.20 eV (6%) under one laboratory's measurement. At the nitride's K centre (a dangling bond on Si with three N behind it), HSE06 had the neutral's spin on that Si, as measured, at 6 of 6 sites, and the measured negative U at 2 of 6 sites (with no value at 1). The mean of its two levels was 1.22 eV too low (27% of the gap). This is no independent check. "], "members": [{"member": "at a depth of -0.1 Å (N219, which was bonded to three Si)", "note": "With the passivant: In HSE06 these atoms have left their sites in the clean stack, by up to 1.5 Å: in charge +1, 0 and −1, H254. The energies and levels of such a charge include that rearrangement.", "HSE06": -0.12, "HISS": 0.08, "TASK": -0.47, "r²SCAN": -0.31}, {"member": "at a depth of 0.3 Å (N211, which was bonded to three Si)", "note": "In HSE06's charge +2 the passivant has left the vacancy's neighbours, and bonds only to N245. The vacancy has itself moved or spread, so that charge's energies and levels include a rearrangement. In HSE06's charge +1 and 0 the passivated vacancy has moved or spread, by the test that the bare one has. Such a charge's energies and levels include that rearrangement. This site's other passivants may count from the higher form, so their energies needn't compare with these. Bare: In HSE06's charge +1 the form given has rebonded, so that the defect left the site at which it was made, or spread into the glass. A level to a charge that stayed includes that rearrangement, which needn't be undone when the carrier returns. Bare: In HSE06's charge 0 and −1 one of the stack's own H atoms has left its bond (Si121–H122), which makes another defect. Its energy and levels include that reaction. With the passivant: In HSE06 these atoms have left their sites in the clean stack, by up to 2.6 Å: in charge +2, N218; in charge +1 and 0, H254 and N218. The energies and levels of such a charge include that rearrangement.", "HSE06": 0.87, "HISS": 1.07, "TASK": 0.48, "r²SCAN": 0.55}, {"member": "at a depth of 2.1 Å (N224, which was bonded to three Si)", "note": "In HSE06's charge +2 the passivant has left the vacancy's neighbours, and bonds only to N206. That charge's energies and levels are those of the open vacancy with the passivant beside it. In HSE06's charge +1 the passivant has left the vacancy's neighbours, and bonds only to N206. That charge's energies and levels are those of the open vacancy with the passivant beside it. This site's other passivants may count from the higher form, so their energies needn't compare with these. Bare: In HSE06's charge +1, 0 and −1 the stack has rebonded well beyond the defect, and an atom over 5 Å away has moved by over 1 Å. Its energy and levels include that rearrangement. Bare: In HSE06's charge +1, 0 and −1 one of the stack's own H atoms has left its bond (N141–H142), which makes another defect. Its energy and levels include that reaction. With the passivant: In HSE06's charge +2, +1, 0, −1 and −2 the stack has rebonded well beyond the defect, and an atom over 5 Å away has moved by over 1 Å. Its energy and levels include that rearrangement. With the passivant: In HSE06's charge +2, +1, 0, −1 and −2 one of the stack's own H atoms has left its bond (N141–H142 and N143–H144), which makes another defect. Its energy and levels include that reaction.", "HSE06": -0.22, "HISS": -0.03, "TASK": -0.73, "r²SCAN": -0.55}, {"member": "at a depth of 3.7 Å (N206, which was bonded to three Si)", "note": "In HSE06's charge +2 the passivant has left the vacancy's neighbours, and bonds only to N224. That charge's energies and levels are those of the open vacancy with the passivant beside it. In HSE06's charge +1 the passivant has left the vacancy's neighbours, and bonds only to N224. That charge's energies and levels are those of the open vacancy with the passivant beside it. In HSE06's charge 0 the passivant has left the vacancy's neighbours, and bonds only to N242. That charge's energies and levels are those of the open vacancy with the passivant beside it.", "HSE06": -0.16, "HISS": -0.02, "TASK": -0.52, "r²SCAN": -0.48}], "agreement": {"margin": 0.05, "HISS against HSE06": {"on_each_member's_sign": {"agree": 1, "disagree": 1, "too_close_to_tell": 2}, "on_each_pair's_order": {"agree": 4, "disagree": 0, "too_close_to_tell": 2}, "mean_difference": 0.183, "mean_absolute_difference_as_percent_of_the_mean_size": 53.3, "mean_absolute_difference_in_changes_between_members_as_percent_of_their_mean_size": 5.7}, "TASK against HSE06": {"on_each_member's_sign": {"agree": 4, "disagree": 0}, "on_each_pair's_order": {"agree": 5, "disagree": 0, "too_close_to_tell": 1}, "mean_difference": -0.402, "mean_absolute_difference_as_percent_of_the_mean_size": 117.5, "mean_absolute_difference_in_changes_between_members_as_percent_of_their_mean_size": 15.4}, "r²SCAN against HSE06": {"on_each_member's_sign": {"agree": 4, "disagree": 0}, "on_each_pair's_order": {"agree": 5, "disagree": 0, "too_close_to_tell": 1}, "mean_difference": -0.29, "mean_absolute_difference_as_percent_of_the_mean_size": 84.7, "mean_absolute_difference_in_changes_between_members_as_percent_of_their_mean_size": 12.7}}}, {"quantity": "the level +1/0 with the passivant, in eV over the valence edge of Si", "methods_and_checks": ["Plane-wave PAW DFT, with waves that fade out about a cutoff of 510 eV and end at 561, the one k-point (¼, ¼, ¼) and 0.01 eV of Gaussian smearing. The meta-GGA r²SCAN and the screened hybrid HSE06 each relaxed all the atoms, at a fixed lattice. The learned potential PET-MAD proposed the forms. Each defect is in its lowest held charge, and a group such as OH is whole unless a note says otherwise. A layer's band edges are calculated apart, in the same functional on a k-mesh, and lined up by the potential at its inner atoms. They are the bulk material's, and lack a thin layer's confinement, though a monolayer's are those of the lone sheet. A crystal's have r²SCAN's shift from spin–orbit coupling, which nothing else has, and a glass's lie in the tails of its bands. Against 10 measured activation energies of H₂'s reaction with dangling bonds and of the H's loss, with zero-point terms, HSE06 was 0.35 eV off on average (16% of their size). That missed our marks, but beat predicting no change between like cases. The others' mean misses were: HISS 0.36 eV (17%), r²SCAN 0.39 eV (18%). At the Si and Ge of a channel, its barriers counted from H₂ in the gas were on average 0.33 eV too low (21%), and its energies to free an H atom 0.48 eV too high (18%). Some of the measured barriers count from H₂ dissolved in the oxide, which could move that first error by 0.1 eV (6%) either way. Those are all in Si, SiGe, SiC or SiO₂, and no other material's, passivant's or step's energy was checked. r²SCAN's anharmonic X–H stretches were on average 2.6% from 12 measured ones, some of them on free surfaces. That failed our check, as it did no better between like cases than predicting no change. Against 10 measured levels of dangling bonds at Si and SiC under SiO₂, HSE06 was 0.58 eV off on average (28% of the gap). That failed our check, as it did no better between like cases than predicting no change. On Si its +1/0 levels were on average 0.31 eV too low (28%), and its 0/−1 levels 0.13 eV too high (12%). On SiC those of a C adatom over a second-layer C, which may not be the measured centre, were 2.01 eV too high (62%). Against 46 measured levels of main-group defects in bulk crystals, placed in the middle of such stacks' channels, HSE06 gave a value for 43, and was 0.13 eV off on average (7% of the gap). That missed our marks, but beat predicting no change between like cases. Against 24 measured levels of transition metals placed likewise, HSE06 was 0.18 eV off on average (13% of the gap). That passed our check. Against 9 measured levels in insulators, which are less surely assigned, HSE06 gave a value for 7, and was 0.54 eV off on average (8% of the insulator's calculated gap), mostly too low. That missed our marks, but beat predicting no change between like cases. Against 36 measured valence offsets at insulators, HSE06 was 0.73 eV off on average (36% of their size), mostly too low. That missed our marks, but beat predicting no change between like cases. HSE06's isotropic hyperfine couplings were a median of 22% from 9 measured ones. That missed our marks, but beat predicting no change between like cases. For Si₃N₄ on Si(001), the HSE06 barrier for holes from Si into amorphous Si₃N₄, as a mean over its interfaces, is 0.43 eV (23%) under the median of 5 laboratories' measurements. For Si₃N₄ on Si(001), the HSE06 barrier for electrons from the valence edge of Si into amorphous Si₃N₄, as a mean over its interfaces, is 0.20 eV (6%) under one laboratory's measurement. At the nitride's K centre (a dangling bond on Si with three N behind it), HSE06 had the neutral's spin on that Si, as measured, at 6 of 6 sites, and the measured negative U at 2 of 6 sites (with no value at 1). The mean of its two levels was 1.22 eV too low (27% of the gap). This is no independent check. "], "members": [{"member": "at a depth of -0.1 Å (N219, which was bonded to three Si)", "note": "In HSE06 these two charges are never the lowest together. With the passivant: In HSE06 these atoms have left their sites in the clean stack, by up to 1.5 Å: in charge +1, 0 and −1, H254. The energies and levels of such a charge include that rearrangement.", "HSE06": -0.14, "HISS": 0.11, "TASK": -0.52, "r²SCAN": -0.32}, {"member": "at a depth of 0.3 Å (N211, which was bonded to three Si)", "note": "In HSE06 these two charges are never the lowest together. In HSE06's charge +2 the passivant has left the vacancy's neighbours, and bonds only to N245. The vacancy has itself moved or spread, so that charge's energies and levels include a rearrangement. In HSE06's charge +1 and 0 the passivated vacancy has moved or spread, by the test that the bare one has. Such a charge's energies and levels include that rearrangement. This site's other passivants may count from the higher form, so their energies needn't compare with these. Bare: In HSE06's charge +1 the form given has rebonded, so that the defect left the site at which it was made, or spread into the glass. A level to a charge that stayed includes that rearrangement, which needn't be undone when the carrier returns. Bare: In HSE06's charge 0 and −1 one of the stack's own H atoms has left its bond (Si121–H122), which makes another defect. Its energy and levels include that reaction. With the passivant: In HSE06 these atoms have left their sites in the clean stack, by up to 2.6 Å: in charge +2, N218; in charge +1 and 0, H254 and N218. The energies and levels of such a charge include that rearrangement.", "HSE06": 0.68, "HISS": 0.96, "TASK": 0.42, "r²SCAN": 0.44}, {"member": "at a depth of 2.1 Å (N224, which was bonded to three Si)", "note": "In HSE06 these two charges are never the lowest together. In HSE06's charge +2 the passivant has left the vacancy's neighbours, and bonds only to N206. That charge's energies and levels are those of the open vacancy with the passivant beside it. In HSE06's charge +1 the passivant has left the vacancy's neighbours, and bonds only to N206. That charge's energies and levels are those of the open vacancy with the passivant beside it. This site's other passivants may count from the higher form, so their energies needn't compare with these. Bare: In HSE06's charge +1, 0 and −1 the stack has rebonded well beyond the defect, and an atom over 5 Å away has moved by over 1 Å. Its energy and levels include that rearrangement. Bare: In HSE06's charge +1, 0 and −1 one of the stack's own H atoms has left its bond (N141–H142), which makes another defect. Its energy and levels include that reaction. With the passivant: In HSE06's charge +2, +1, 0, −1 and −2 the stack has rebonded well beyond the defect, and an atom over 5 Å away has moved by over 1 Å. Its energy and levels include that rearrangement. With the passivant: In HSE06's charge +2, +1, 0, −1 and −2 one of the stack's own H atoms has left its bond (N141–H142 and N143–H144), which makes another defect. Its energy and levels include that reaction.", "HSE06": -0.58, "HISS": -0.36, "TASK": -1.21, "r²SCAN": -0.88}, {"member": "at a depth of 3.7 Å (N206, which was bonded to three Si)", "note": "In HSE06 these two charges are never the lowest together. In HSE06's charge +2 the passivant has left the vacancy's neighbours, and bonds only to N224. That charge's energies and levels are those of the open vacancy with the passivant beside it. In HSE06's charge +1 the passivant has left the vacancy's neighbours, and bonds only to N224. That charge's energies and levels are those of the open vacancy with the passivant beside it. In HSE06's charge 0 the passivant has left the vacancy's neighbours, and bonds only to N242. That charge's energies and levels are those of the open vacancy with the passivant beside it.", "HSE06": -0.55, "HISS": -0.45, "TASK": -0.93, "r²SCAN": -0.76}], "agreement": {"margin": 0.05, "HISS against HSE06": {"on_each_member's_sign": {"agree": 3, "disagree": 1}, "on_each_pair's_order": {"agree": 5, "disagree": 0, "too_close_to_tell": 1}, "mean_difference": 0.212, "mean_absolute_difference_as_percent_of_the_mean_size": 43.6, "mean_absolute_difference_in_changes_between_members_as_percent_of_their_mean_size": 13.6}, "TASK against HSE06": {"on_each_member's_sign": {"agree": 4, "disagree": 0}, "on_each_pair's_order": {"agree": 5, "disagree": 0, "too_close_to_tell": 1}, "mean_difference": -0.413, "mean_absolute_difference_as_percent_of_the_mean_size": 84.6, "mean_absolute_difference_in_changes_between_members_as_percent_of_their_mean_size": 26.5}, "r²SCAN against HSE06": {"on_each_member's_sign": {"agree": 4, "disagree": 0}, "on_each_pair's_order": {"agree": 5, "disagree": 0, "too_close_to_tell": 1}, "mean_difference": -0.233, "mean_absolute_difference_as_percent_of_the_mean_size": 47.7, "mean_absolute_difference_in_changes_between_members_as_percent_of_their_mean_size": 9.3}}}, {"quantity": "the level 0/−1 with the passivant, in eV over the valence edge of Si", "methods_and_checks": ["Plane-wave PAW DFT, with waves that fade out about a cutoff of 510 eV and end at 561, the one k-point (¼, ¼, ¼) and 0.01 eV of Gaussian smearing. The meta-GGA r²SCAN and the screened hybrid HSE06 each relaxed all the atoms, at a fixed lattice. The learned potential PET-MAD proposed the forms. Each defect is in its lowest held charge, and a group such as OH is whole unless a note says otherwise. A layer's band edges are calculated apart, in the same functional on a k-mesh, and lined up by the potential at its inner atoms. They are the bulk material's, and lack a thin layer's confinement, though a monolayer's are those of the lone sheet. A crystal's have r²SCAN's shift from spin–orbit coupling, which nothing else has, and a glass's lie in the tails of its bands. Against 10 measured activation energies of H₂'s reaction with dangling bonds and of the H's loss, with zero-point terms, HSE06 was 0.35 eV off on average (16% of their size). That missed our marks, but beat predicting no change between like cases. The others' mean misses were: HISS 0.36 eV (17%), r²SCAN 0.39 eV (18%). At the Si and Ge of a channel, its barriers counted from H₂ in the gas were on average 0.33 eV too low (21%), and its energies to free an H atom 0.48 eV too high (18%). Some of the measured barriers count from H₂ dissolved in the oxide, which could move that first error by 0.1 eV (6%) either way. Those are all in Si, SiGe, SiC or SiO₂, and no other material's, passivant's or step's energy was checked. r²SCAN's anharmonic X–H stretches were on average 2.6% from 12 measured ones, some of them on free surfaces. That failed our check, as it did no better between like cases than predicting no change. Against 10 measured levels of dangling bonds at Si and SiC under SiO₂, HSE06 was 0.58 eV off on average (28% of the gap). That failed our check, as it did no better between like cases than predicting no change. On Si its +1/0 levels were on average 0.31 eV too low (28%), and its 0/−1 levels 0.13 eV too high (12%). On SiC those of a C adatom over a second-layer C, which may not be the measured centre, were 2.01 eV too high (62%). Against 46 measured levels of main-group defects in bulk crystals, placed in the middle of such stacks' channels, HSE06 gave a value for 43, and was 0.13 eV off on average (7% of the gap). That missed our marks, but beat predicting no change between like cases. Against 24 measured levels of transition metals placed likewise, HSE06 was 0.18 eV off on average (13% of the gap). That passed our check. Against 9 measured levels in insulators, which are less surely assigned, HSE06 gave a value for 7, and was 0.54 eV off on average (8% of the insulator's calculated gap), mostly too low. That missed our marks, but beat predicting no change between like cases. Against 36 measured valence offsets at insulators, HSE06 was 0.73 eV off on average (36% of their size), mostly too low. That missed our marks, but beat predicting no change between like cases. HSE06's isotropic hyperfine couplings were a median of 22% from 9 measured ones. That missed our marks, but beat predicting no change between like cases. For Si₃N₄ on Si(001), the HSE06 barrier for holes from Si into amorphous Si₃N₄, as a mean over its interfaces, is 0.43 eV (23%) under the median of 5 laboratories' measurements. For Si₃N₄ on Si(001), the HSE06 barrier for electrons from the valence edge of Si into amorphous Si₃N₄, as a mean over its interfaces, is 0.20 eV (6%) under one laboratory's measurement. At the nitride's K centre (a dangling bond on Si with three N behind it), HSE06 had the neutral's spin on that Si, as measured, at 6 of 6 sites, and the measured negative U at 2 of 6 sites (with no value at 1). The mean of its two levels was 1.22 eV too low (27% of the gap). This is no independent check. "], "members": [{"member": "at a depth of -0.1 Å (N219, which was bonded to three Si)", "note": "With the passivant: In HSE06 these atoms have left their sites in the clean stack, by up to 1.5 Å: in charge +1, 0 and −1, H254. The energies and levels of such a charge include that rearrangement.", "HSE06": 1.46, "HISS": 1.74, "TASK": 1.36, "r²SCAN": 1.11}, {"member": "at a depth of 2.1 Å (N224, which was bonded to three Si)", "note": "In HSE06 these two charges are never the lowest together. In HSE06's charge +2 the passivant has left the vacancy's neighbours, and bonds only to N206. That charge's energies and levels are those of the open vacancy with the passivant beside it. In HSE06's charge +1 the passivant has left the vacancy's neighbours, and bonds only to N206. That charge's energies and levels are those of the open vacancy with the passivant beside it. This site's other passivants may count from the higher form, so their energies needn't compare with these. Bare: In HSE06's charge +1, 0 and −1 the stack has rebonded well beyond the defect, and an atom over 5 Å away has moved by over 1 Å. Its energy and levels include that rearrangement. Bare: In HSE06's charge +1, 0 and −1 one of the stack's own H atoms has left its bond (N141–H142), which makes another defect. Its energy and levels include that reaction. With the passivant: In HSE06's charge +2, +1, 0, −1 and −2 the stack has rebonded well beyond the defect, and an atom over 5 Å away has moved by over 1 Å. Its energy and levels include that rearrangement. With the passivant: In HSE06's charge +2, +1, 0, −1 and −2 one of the stack's own H atoms has left its bond (N141–H142 and N143–H144), which makes another defect. Its energy and levels include that reaction.", "HSE06": 2.69, "HISS": 2.87, "TASK": 2.53, "r²SCAN": 2.25}, {"member": "at a depth of 3.7 Å (N206, which was bonded to three Si)", "note": "In HSE06's charge +2 the passivant has left the vacancy's neighbours, and bonds only to N224. That charge's energies and levels are those of the open vacancy with the passivant beside it. In HSE06's charge +1 the passivant has left the vacancy's neighbours, and bonds only to N224. That charge's energies and levels are those of the open vacancy with the passivant beside it. In HSE06's charge 0 the passivant has left the vacancy's neighbours, and bonds only to N242. That charge's energies and levels are those of the open vacancy with the passivant beside it.", "HSE06": 2.64, "HISS": 2.95, "TASK": 2.36, "r²SCAN": 2.21}], "agreement": {"margin": 0.05, "HISS against HSE06": {"on_each_member's_sign": {"agree": 3, "disagree": 0}, "on_each_pair's_order": {"agree": 2, "disagree": 0, "too_close_to_tell": 1}, "mean_difference": 0.257, "mean_absolute_difference_as_percent_of_the_mean_size": 11.3, "mean_absolute_difference_in_changes_between_members_as_percent_of_their_mean_size": 10.6}, "TASK against HSE06": {"on_each_member's_sign": {"agree": 3, "disagree": 0}, "on_each_pair's_order": {"agree": 2, "disagree": 0, "too_close_to_tell": 1}, "mean_difference": -0.18, "mean_absolute_difference_as_percent_of_the_mean_size": 8.0, "mean_absolute_difference_in_changes_between_members_as_percent_of_their_mean_size": 14.6}, "r²SCAN against HSE06": {"on_each_member's_sign": {"agree": 3, "disagree": 0}, "on_each_pair's_order": {"agree": 2, "disagree": 0, "too_close_to_tell": 1}, "mean_difference": -0.407, "mean_absolute_difference_as_percent_of_the_mean_size": 18.0, "mean_absolute_difference_in_changes_between_members_as_percent_of_their_mean_size": 7.3}}}]}